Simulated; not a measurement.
{"formula": "V2(OH)2BrCl", "space_group": "P3m1", "property": "Bader charges", "method": {"name": "r²SCAN+U+rVV10 (U = 1 eV on V), with Bader's analysis of the density", "program": "our DFT code", "known_error": "In our tests on over 100 crystals, our DFT code's and VASP's mean charges of an element differed by 0.01 e in the median, and by about 0.3 e at most, in perchlorates, where our DFT code's match a calculation with all the electrons."}, "notes": ["A Bader charge is not an oxidation state: in a salt it's usually smaller, and in an alloy it also counts how the atoms share the space.", "Our own script averages the atoms' charges, and gives any maximum of the density on a bond between two like atoms of a non-metal or metalloid to those atoms.", "The remaining notes are on the crystal's structure and ground state.", "In our tests on oxides, the gap in r²SCAN with a U missed measured ones by 0.5 eV on average, and was about as often too wide as too narrow.", "r²SCAN+U+rVV10 can choose the wrong magnetic order, or give one to a crystal that really has none."], "caution": "The crystal's structure or ground state is in some doubt; see the notes after the results.", "values": {"mean_charges_e": {"V": 1.48, "O": -1.34, "H": 0.58, "Br": -0.7, "Cl": -0.75}, "mean_basin_volumes_Å3": {"V": 11.2, "O": 15.3, "H": 2.3, "Br": 27.5, "Cl": 24.5}}, "structure": {"cell": {"a": 3.438, "c": 10.718}, "sites": [["V", "1a", 0, 0, 0], ["V", "1b", "1/3", "2/3", 0.4854], ["O", "1c", "2/3", "1/3", 0.4019], ["O", "1c", "2/3", "1/3", 0.9168], ["H", "1c", "2/3", "1/3", 0.3117], ["H", "1c", "2/3", "1/3", 0.8266], ["Br", "1a", 0, 0, 0.6462], ["Cl", "1b", "1/3", "2/3", 0.1433]], "relaxed_in": "r²SCAN+U+rVV10 (U = 1 eV on V)", "starting_structure": "a calculated one from the Open Quantum Materials Database"}, "ground_state": {"method": "r²SCAN+U+rVV10", "program": "our DFT code", "energy_above_hull_meV_per_atom": 70, "magnetic_order": "antiferromagnetic", "kind_of_order_is_decided_in_this_method": false}, "notes_on_the_results": {"notes": ["The remaining notes are on the crystal's structure and ground state.", "The magnetic order is undecided, since the states that were compared may fill their orbitals differently.", "In its magnetic order, a distortion strains the crystal by up to 0.8% and shifts atoms by up to 0.03 Å, which is averaged out in the structure that is given."]}, "run_times": {"this_property": ["Our DFT code, r²SCAN+U+rVV10 single point with Bader charges (16 atoms, 180 k-points, spin-polarised): 71 s on 16 vCPUs (Intel Xeon)."]}}